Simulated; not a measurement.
{"formula": "ScTiFe2", "space_group": "P4/mmm", "property": "relaxed structure and formation energy", "method": {"name": "r²SCAN", "program": "dft", "known_error": "On magnetic metals in our tests, it missed measured formation enthalpies by 0.08 eV per atom and volumes by 2% on average. Its competing phases and elements may have used any of our builds. Put on one zero, their energies agreed within 0.13 meV per atom in nine of ten, but about one magnetic run in fifty ended in another state."}, "notes": ["A learned potential took the relaxation's first steps, and DFT finished it. No distortion of lower symmetry was looked for, except any that an order of spins or orbitals brings, so the crystal may be unstable against one.", "The hull is built from a list of measured and predicted phases of these elements, in the same method. Most of those were relaxed by a learned potential and then loosely by DFT, which in a few left the potential's cell as it was.", "In our tests the cohesive energies of 22 transition metals missed by 0.4 eV per atom on average, and a compound carries its elements' errors in proportion.", "The states at the Fermi level are averaged over about 0.1 eV.", "The formation energy is relative to hcp Sc (ferromagnetic in r²SCAN, unlike the real metal; the moments lower that metal by about 40 meV per Sc atom), ω-Ti (lower in r²SCAN than its usual form) and ferromagnetic bcc Fe.", "r²SCAN puts the magnetic metals Cr, Fe and Co too low in energy beside many of their compounds, so one that has been made can seem unstable, most of all where that element is among its competing phases. In our tests, the formation energies of CoSb, Co₂P, Zr₂Co, HfCo₂, FeGe, FeSi and Cr₃Si lay about 0.1 to 0.2 eV per atom above measured ones, but those of Pt's alloys with Cr or Fe (CrPt₃, FePt, FePt₃ and Fe₃Pt) lay about as far below.", "r²SCAN can give a metal moments that are too large, or that the real one lacks, and can choose the wrong order."], "structure": {"cell": {"a": 3.149, "c": 6.207}, "sites": [["Sc", "1a", 0, 0, 0], ["Ti", "1b", 0, 0, 0.5], ["Fe", "2h", 0.5, 0.5, 0.2848]], "relaxed_in": "r²SCAN", "before_relaxation": {"source": "a calculated one from the Alexandria database", "space_group": "P4/mmm", "cell": {"a": 3.023, "c": 6.127}, "sites": [["Sc", "1a", 0, 0, 0], ["Ti", "1b", 0, 0, 0.5], ["Fe", "2h", 0.5, 0.5, 0.2723]]}}, "values": {"formation_energy_eV_per_atom": -0.045, "energy_above_hull_meV_per_atom": 138, "cohesive_energy_eV_per_atom": 4.56, "band_gap_eV": 0.0, "states_at_fermi_level_per_eV_per_atom": 0.98, "unenhanced_sommerfeld_coefficient_mJ_per_K2_per_mol_of_atoms": 2.31, "density_g_per_cm3": 5.52, "volume_Å3_per_atom": 15.38, "magnetic_order": "ferrimagnetic", "kind_of_order_is_decided_in_this_method": true, "net_moment_μB_per_formula_unit": 2.44, "dimensions_of_bonding": 3, "is_polar": false, "nearest_neighbours_Å": {"Ti–Fe": 2.6, "Sc–Fe": 2.84}, "neighbours": {"Sc": "8 Fe at 2.84 Å, 2 Ti at 3.10 Å and 4 Sc at 3.15 Å", "Ti": "8 Fe at 2.60 Å, 2 Sc at 3.10 Å and 4 Ti at 3.15 Å", "Fe": "4 Ti at 2.60 Å, 5 Fe (1 at 2.67 and 4 at 3.15 Å) and 4 Sc at 2.84 Å"}, "lowest_mixture_of_other_formulas": [{"formula": "ScTiFe4", "space_group": "F-43m", "share_of_atoms": 0.5, "formation_energy_eV_per_atom": -0.215, "structure_is_by_analogy": true}, {"formula": "TiFe", "space_group": "Pm-3m", "share_of_atoms": 0.333, "formation_energy_eV_per_atom": -0.228, "structure_is_from": "the Materials Project"}, {"formula": "Sc", "share_of_atoms": 0.167}], "energy_above_that_mixture_meV_per_atom": 138}, "notes_on_the_results": {"notes": ["Another structure of this formula, one built by analogy with a form of ScTiRu₂, in space group Fm-3m, lies 31 meV per atom above the crystal."]}, "run_times": {"relaxation_and_ground_state": ["The learned potential PET-OMat, first guess at the structure, which DFT may not use (4 atoms): 7 s on 4 vCPUs (Intel Xeon).", "r²SCAN single point, 2 runs (spin-polarised): 13 s (4 atoms, 192 k-points) and 57 s (8 atoms, 400 k-points, light settings) on 4 vCPUs (Intel Xeon).", "r²SCAN relaxation, 2 runs (4 atoms): 10 s (576 k-points, 7 steps) and 23 s (648 k-points, spin-polarised, 10 steps) on 4 vCPUs (Intel Xeon).", "r²SCAN relaxation, 2 runs (4 atoms): 7 s (3,872 k-points, 5 steps) and 12 s (3,388 k-points, spin-polarised, 6 steps) on 16 vCPUs (AMD EPYC).", "r²SCAN single point, 14 runs (light settings): from 7 s (4 atoms, 810 k-points) to 38 s (8 atoms, 400 k-points, spin-polarised) on 4 vCPUs (Intel Xeon), summing to 4.1 min.", "r²SCAN single point, 2 runs (8 atoms, 400 k-points, spin-polarised, light settings): 11 s each on 16 vCPUs.", "r²SCAN relaxation, 2 runs (8 atoms, 294 k-points, spin-polarised, 8 steps): 48 to 83 s each on 16 vCPUs.", "r²SCAN single point with band energies (4 atoms, 3,388 k-points, bands at 306 k-points, spin-polarised): 10 s on 16 vCPUs (AMD EPYC).", "Together these used 72 vCPU-minutes."]}}